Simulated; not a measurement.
{"formula": "Ca2Rh3ZnAs4", "space_group": "P-4m2", "property": "Bader charges", "method": {"name": "r²SCAN, with Bader's analysis of the density", "program": "our DFT code", "known_error": "In our tests on over 100 crystals, our DFT code's and VASP's mean charges of an element differed by 0.01 e in the median, and by about 0.3 e at most, in perchlorates, where our DFT code's match a calculation with all the electrons."}, "notes": ["Sites are numbered by element in the order of the structure's list, and are given only where an element's atoms differ by 0.05 e or more.", "A Bader charge is not an oxidation state: in a salt it's usually smaller, and in an alloy it also counts how the atoms share the space.", "Our own script averages the atoms' charges, and gives any maximum of the density on a bond between two like atoms of a non-metal or metalloid to those atoms.", "Electrons between the atoms, as in an electride, count as an atom's unless the density has a maximum there."], "structure": {"cell": {"a": 4.263, "c": 10.082}, "sites": [["Ca", "2g", 0, 0.5, 0.256], ["Rh", "1a", 0, 0, 0], ["Rh", "2g", 0, 0.5, 0.6175], ["Zn", "1b", 0.5, 0.5, 0], ["As", "1c", 0.5, 0.5, 0.5], ["As", "1d", 0, 0, 0.5], ["As", "2g", 0, 0.5, 0.8593]], "relaxed_in": "r²SCAN", "starting_structure": "a calculated one from the Alexandria database"}, "values": {"mean_charges_e": {"Ca": 1.43, "Rh": -0.54, "Zn": 0.44, "As": -0.42}, "charges_of_unlike_sites_e": {"Rh1": -0.49, "Rh2": -0.57, "As1": -0.14, "As2": -0.17, "As3": -0.69}, "mean_basin_volumes_Å3": {"Ca": 13.7, "Rh": 20.0, "Zn": 14.2, "As": 20.4}}, "ground_state": {"method": "r²SCAN", "program": "our DFT code", "energy_above_hull_meV_per_atom": 128, "magnetic_order": "none"}, "run_times": {"this_property": ["Our DFT code, r²SCAN single point with Bader charges (10 atoms, 486 k-points): 43 s on 4 vCPUs (Intel Xeon)."]}}